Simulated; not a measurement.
{"formula": "Sr2TmTaO6", "space_group": "P2_1/c", "property": "dielectric response", "method": {"name": "r²SCAN perturbation theory, at 0 K", "program": "our DFT code", "known_error": "In our tests against measurements, in r²SCAN, electronic permittivities under 5, in transition metals' compounds, were typically 10% off (4 crystals), and static ones from 20 to 40 were 16% off (20, mostly measured at room temperature); in oxides with 4f in the core, three electronic ones were within 7% and four static ones under 30 were 1 to 22% off."}, "notes": ["The indices and the reflectance, at normal incidence, hold well below the gap and above the vibrations, and the polarisability is by Clausius and Mossotti's relation. A single permittivity is a mean over directions, and the single index and the reflectance follow from the mean electronic permittivity. The principal indices are listed lowest first, and the birefringence is their spread.", "Tensors have x along a and y in the plane of a and b, and a Born tensor is that of the atom at its site's listed position, with a row for each direction of the field. An element's sites are numbered in the structure's order.", "The listed frequencies are harmonic, at Γ and transverse, with each degenerate set given once. Stability away from Γ wasn't calculated.", "The values leave out spin–orbit coupling.", "The remaining notes are on the crystal's structure and ground state.", "Tm is calculated as trivalent, with its 4f electrons held in the core, so their moment and levels are left out. Its PAW file is pslibrary's, regenerated with an added f projector that was set by agreement with VASP.", "Tm's empty 4f level may really lie below the conduction band, and narrow the gap.", "The gap in r²SCAN is usually too narrow, unless a real 4f level lies inside it.", "The ground state's values with spin–orbit coupling are our DFT code's without it, plus the changes that VASP finds in r²SCAN, since our DFT code can't add it with our PAW files that hold 4f electrons in the core."], "caution": "The crystal's structure or ground state is in some doubt; see the notes after the results.", "structure": {"cell": {"a": 5.78, "b": 5.832, "c": 10.015, "beta": 125.1}, "sites": [["Sr", "4e", 0.2569, 0.0323, 0.7498], ["Tm", "2a", 0, 0, 0], ["Ta", "2d", 0.5, 0, 0.5], ["O", "4e", 0.188, 0.0195, 0.263], ["O", "4e", 0.2655, 0.7021, 0.0384], ["O", "4e", 0.3409, 0.2262, 0.0409]], "relaxed_in": "r²SCAN", "starting_structure": "a measured one from the Crystallography Open Database"}, "values": {"static_permittivity": 26.2, "electronic_permittivity": 4.04, "ionic_permittivity": 22.2, "refractive_index": 2.01, "principal_refractive_indices": [2.005, 2.009, 2.014], "birefringence": 0.009, "reflectance_below_the_gap": 0.112, "electronic_polarisability_Å3_per_formula_unit": 16.6, "static_permittivity_tensor": [[24.2, 0, -0.1], [0, 26.7, 0], [-0.1, 0, 27.8]], "electronic_permittivity_tensor": [[4.05, 0, -0.01], [0, 4.04, 0], [-0.01, 0, 4.02]], "born_charges_e": [{"site": "Sr", "mean": 2.48, "tensor": [[2.54, -0.12, -0.05], [-0.13, 2.46, 0.03], [0.03, 0.06, 2.44]]}, {"site": "Tm", "mean": 4.46, "tensor": [[4.46, -0.28, 0.42], [0.2, 4.45, 0.06], [-0.32, 0.13, 4.46]]}, {"site": "Ta", "mean": 6.55, "tensor": [[6.56, -0.2, -0.28], [0.05, 6.52, -0.09], [0.14, -0.1, 6.56]]}, {"site": "O1", "mean": -2.66, "tensor": [[-1.96, -0.02, -0.29], [-0.07, -1.76, 0.08], [-0.27, 0.08, -4.28]]}, {"site": "O2", "mean": -2.66, "tensor": [[-3.23, 1.22, 0.14], [1.21, -2.91, -0.08], [0.17, -0.06, -1.83]]}, {"site": "O3", "mean": -2.66, "tensor": [[-2.86, -1.19, 0.13], [-1.24, -3.28, 0.22], [0.16, 0.23, -1.84]]}], "infrared_active_frequencies_cm-1": [84, 91, 94, 97, 109, 112, 124, 135, 141, 162, 178, 178, 185, 185, 194, 225, 232, 232, 244, 257, 282, 283, 295, 309, 346, 360, 432, 514, 521, 524, 533, 534, 541], "permittivity_that_each_adds": [0.0, 0.49, 0.41, 0.62, 0.02, 0.0, 2.07, 1.42, 0.65, 0.72, 2.47, 2.93, 0.05, 1.45, 0.24, 0.08, 0.0, 0.49, 0.66, 2.4, 0.01, 1.42, 1.31, 0.7, 0.01, 0.02, 0.02, 0.02, 0.0, 0.52, 0.52, 0.04, 0.45], "other_optical_frequencies_cm-1": [100, 110, 118, 130, 138, 146, 150, 159, 175, 234, 262, 284, 346, 377, 408, 421, 427, 453, 585, 586, 592, 725, 798, 814], "highest_polar_longitudinal_frequency_cm-1": 707}, "ground_state": {"method": "r²SCAN", "program": "our DFT code", "energy_above_hull_meV_per_atom": 0, "magnetic_order_without_4f_moments": "none"}, "notes_on_the_results": {"notes": ["Of the 22.2 that the ions add to the mean permittivity, 2.93 comes from the vibration at 178 cm⁻¹ (kinetic energy 49% Tm, 34% O and 16% Ta), 2.47 from that at 178 cm⁻¹ (58% Tm, 29% O and 11% Ta) and 2.40 from that at 257 cm⁻¹ (57% O and 37% Ta). The lowest vibration that adds 0.1 or more is at 91 cm⁻¹ (52% Sr and 41% Tm), and adds 0.49. The polar vibrations' mean frequency, weighted by what each adds and taken over inverse squares, is 170 cm⁻¹.", "The lowest optical vibration's kinetic energy is 31% Ta, 29% Tm, 26% Sr and 13% O, and the highest one's 100% O.", "The structure's symmetry forbids piezoelectricity.", "The remaining notes are on the crystal's structure and ground state.", "Learned potentials relaxed some other structures of this formula and put them higher, and DFT didn't calculate them, so one may still be lower."]}, "run_times": {"this_property": ["Our DFT code, r²SCAN DFPT Γ-point phonons, permittivity and Born charges with their ground state (20 atoms, 36 k-points, 144-point k-mesh for the field's response in a reduced basis): 8.0 min on 16 vCPUs (AMD EPYC)."]}}